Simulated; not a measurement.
{"formula": "Hf4FeNi", "space_group": "I422", "property": "magnetic ground state among collinear orders", "method": {"name": "r²SCAN", "program": "dft", "known_error": "On metals of V to Ni other than oxides and halides in our tests, it told rightly whether a magnet has a net moment or is an antiferromagnet in 82 of 96, made strong magnets' net moments 14% too large on average, and gave moments to 13 of 22 that have no magnetic order. Its competing phases and elements may have used any of our builds. Put on one zero, their energies agreed within 0.13 meV per atom in nine of ten, but about one magnetic run in fifty ended in another state."}, "notes": ["The moments are spins alone, and a site's is that within a sphere whose radius is about 0.4 of its atom's shortest bond.", "The values with spin–orbit coupling rest on a further run, with no atom moved and the spins started along c. All the others leave it out.", "r²SCAN puts the magnetic metals Cr, Fe and Co too low in energy beside many of their compounds, so one that has been made can seem unstable, most of all where that element is among its competing phases.", "Plain r²SCAN's moments in the antiferromagnetic metals that we tested were about right where the measured ones are large, but 1 to 2 μB too high where those are about 2 μB or less. Plain r²SCAN also gives moments, small or large, to many metals that have no magnetic order."], "caution": "Some of these results are doubtful; see the notes after them.", "structure": {"cell": {"a": 6.273, "c": 5.502}, "sites": [["Hf", "8j", 0.1736, 0.6736, 0.25], ["Fe", "2a", 0, 0, 0], ["Ni", "2b", 0, 0, 0.5]], "relaxed_in": "r²SCAN", "starting_structure": "a calculated one from the Alexandria database"}, "values": {"magnetic_order": "antiferromagnetic", "kind_of_order_is_decided_in_this_method": true, "net_moment_μB_per_formula_unit": 0.0, "site_moments_μB": {"Hf": [0.09, -0.09, 0.0], "Fe": [1.3, -1.3], "Ni": [0.15, -0.15]}, "with_spin_orbit": {"sizes_of_spin_moments_μB": {"Fe": 1.28, "Ni": 0.15}}, "without_it_on_the_same_k_points": {"sizes_of_spin_moments_μB": {"Fe": 1.3, "Ni": 0.15}}, "list_of_orders": [{"order": "the ground state's order (spins opposed in half of the Fe–Fe pairs at 5.21 Å, none at 5.52 Å and all at 6.26 Å)", "energy_meV_per_magnetic_atom": -17.4}, {"order": "spins opposed in half of the Fe–Fe pairs at 5.21 Å, all at 5.52 Å and half at 6.26 Å", "energy_meV_per_magnetic_atom": -13.2}, {"order": "spins opposed in half of the Fe–Fe pairs at 5.21 Å, all at 5.52 Å and all at 6.26 Å", "energy_meV_per_magnetic_atom": -12.3}, {"order": "parallel spins", "energy_meV_per_magnetic_atom": 0}, {"order": "spins opposed in all of the Fe–Fe pairs at 5.21 Å, none at 5.52 Å and none at 6.26 Å", "energy_meV_per_magnetic_atom": 3.9}]}, "ground_state": {"method": "r²SCAN", "program": "dft", "energy_above_hull_meV_per_atom": 70}, "notes_on_the_results": {"notes": ["By their coarse meshes of k-points, the list's energies can be several meV off.", "Spins are opposed in half of the Fe–Fe pairs at 5.22 Å and in none at 5.50 Å. The spins form alternating (110) layers, 4.4 Å apart.", "This is the lowest state found from 11 collinear starts. The list's distances and energies, per Fe, are from rougher runs with fewer k-points, on the structure relaxed from parallel spins. With the two compared states relaxed and with the full k-points, this state lies 18.7 meV per Fe below parallel spins. The list leaves out further states, from +3.0 up."]}}